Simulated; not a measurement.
{"formula": "V2Mo3Al", "space_group": "C2/m", "property": "electric field gradients and quadrupole couplings", "method": {"name": "r²SCAN", "program": "dft", "known_error": "In our tests on 74 crystals, 83 quadrupole couplings of various elements lay typically 10% from the measured ones, and within 25% four times in five, though small ones can be far off."}, "notes": ["The gradients are for atoms at rest. Vzz is the tensor's principal value of largest size. A coupling is the size of eQVzz/h, for the isotope's tabulated quadrupole moment Q (Stone, IAEA, INDC(NDS)-0833, 2021). A site's number counts its element's sites in the structure's order."], "values": {"sites": {"V1": {"Vzz_1e21_V_per_m2": 1.77, "asymmetry": 0.55, "isotope": "51V", "quadrupole_coupling_size_MHz": 2.23, "highest_NQR_line_MHz": 0.463}, "V2": {"Vzz_1e21_V_per_m2": 1.35, "asymmetry": 0.49, "isotope": "51V", "quadrupole_coupling_size_MHz": 1.7, "highest_NQR_line_MHz": 0.355}, "Mo1": {"Vzz_1e21_V_per_m2": -2.25, "asymmetry": 0.56, "isotope": "95Mo", "quadrupole_coupling_size_MHz": 1.2, "highest_NQR_line_MHz": 0.341}, "Mo2": {"Vzz_1e21_V_per_m2": 1.83, "asymmetry": 0.54, "isotope": "95Mo", "quadrupole_coupling_size_MHz": 0.975, "highest_NQR_line_MHz": 0.278}, "Mo3": {"Vzz_1e21_V_per_m2": 2.71, "asymmetry": 0.52, "isotope": "95Mo", "quadrupole_coupling_size_MHz": 1.44, "highest_NQR_line_MHz": 0.413}, "Al": {"Vzz_1e21_V_per_m2": 0.76, "asymmetry": 0.29, "Vzz_axis": "along its bonds to Al and Mo", "isotope": "27Al", "quadrupole_coupling_size_MHz": 2.7, "highest_NQR_line_MHz": 0.796}}}, "structure": {"cell": {"a": 12.998, "b": 4.389, "c": 7.511, "beta": 124.53}, "sites": [["V", "4i", 0.0368, 0, 0.2089], ["V", "4i", 0.2875, 0, 0.4436], ["Mo", "4i", 0.1243, 0, 0.6205], ["Mo", "4i", 0.2083, 0, 0.038], ["Mo", "4i", 0.4623, 0, 0.2926], ["Al", "4i", 0.3737, 0, 0.863]], "relaxed_in": "r²SCAN", "starting_structure": "a calculated one from the Alexandria database"}, "ground_state": {"method": "r²SCAN", "program": "dft", "energy_above_hull_meV_per_atom": 85, "magnetic_order": "none"}, "notes_on_the_results": {"notes": ["By Löwdin's projections, Al's p orbital along the axis of Vzz holds 0.81 electrons, and the two across it 0.88 each on average. These counts move charge from anions to cations, so they compare only between sites with like neighbours, and to about 0.03 electron. In our tests an imbalance of under 0.2 electron followed the gradient poorly.", "At V1, V2, Mo1, Mo2 and Mo3, a coarser mesh of k-points may change the gradient by up to a quarter, or by 0.04 × 10²¹ V/m² where it is small."]}, "run_times": {"this_property": ["r²SCAN single point with electric field gradients, 2 runs (12 atoms): 8 s (540 k-points) and 27 s (1,080 k-points) on 16 vCPUs.", "r²SCAN single point (12 atoms, 540 k-points): 17 s on 16 vCPUs (AMD EPYC).", "Together these used 14 vCPU-minutes."]}}